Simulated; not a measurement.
{"formula": "RbK2NaCl4", "space_group": "Cmcm", "property": "spin–orbit splittings at the band edges", "method": {"name": "r²SCAN with spin–orbit coupling", "program": "dft", "known_error": "In our tests on 11 semiconductors with no atom heavier than tellurium, r²SCAN's split-off energies were typically 5% under the measured ones (in Carrier and Wei, arXiv:cond-mat/0403409), while its gaps are usually too narrow, and its spin splittings have had only one test against measurement (Sakano et al., arXiv:1205.3005)."}, "notes": ["The bands, and so the gap, were made self-consistent with spin–orbit coupling, with no atom moved.", "The crystal has an inversion, which with time reversal keeps every level twofold, so no band's spins are split.", "The remaining notes are on the crystal's structure and ground state.", "The gap of a halide in r²SCAN+rVV10 is typically 25 to 35% too narrow, by our tests."], "structure": {"cell": {"a": 4.463, "b": 14.819, "c": 14.935}, "sites": [["Rb", "4c", 0, 0.1249, 0.25], ["K", "8f", 0, 0.3698, 0.0471], ["Na", "4c", 0, 0.8619, 0.25], ["Cl", "4a", 0, 0, 0], ["Cl", "4c", 0, 0.4555, 0.25], ["Cl", "8f", 0, 0.2599, 0.6239]], "relaxed_in": "r²SCAN+rVV10", "starting_structure": "a calculated one from the Alexandria database"}, "values": {"r²SCAN_gap_without_the_coupling_eV": 5.46, "r²SCAN_gap_with_the_coupling_eV": 5.44, "valence_top_at": "Γ", "conduction_bottom_at": "Γ", "valence_spin_splitting_meV": 0, "valence_spin_splitting_coefficient_α_eV_Å": 0, "conduction_spin_splitting_meV": 0, "conduction_spin_splitting_coefficient_α_eV_Å": 0}, "ground_state": {"method": "r²SCAN+rVV10", "program": "dft", "energy_above_hull_meV_per_atom": 60, "magnetic_order": "none"}, "notes_on_the_results": {"notes": ["Without the coupling, neither edge is a threefold level that lies clear of the other bands, so no split-off energy is given."]}, "run_times": {"this_property": ["r²SCAN single point, 2 runs (16 atoms): 26 s (24 k-points) and 30 s (80 k-points) on 4 vCPUs (Intel Xeon).", "r²SCAN single point with band energies (16 atoms, 24 k-points, bands at 44 k-points): 12 s on 16 vCPUs (Intel Xeon).", "r²SCAN single point with band energies (16 atoms, 24 k-points, bands at 15 k-points): 35 s on 4 vCPUs (Intel Xeon).", "r²SCAN+SOC single point with band energies (16 atoms, 24 k-points, with a search for the band edges over many further k-points): 20 s on 16 vCPUs (Intel Xeon).", "Together these used 15 vCPU-minutes."]}}